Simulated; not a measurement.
{"formula": "CaAg2MnBr6", "space_group": "R-3", "property": "electric field gradients and quadrupole couplings", "method": {"name": "r²SCAN+U+rVV10 (U = 1.7 eV on Mn)", "program": "dft", "known_error": "In our tests on 74 crystals, none a known magnet or with a U, 83 quadrupole couplings lay typically 10% from the measured ones, but small ones can be far off, and in four salts with nearly degenerate d orbitals Fe's Mössbauer splittings were mostly 1.6 to 3 times too large."}, "notes": ["The gradients are for atoms at rest. Vzz is the tensor's principal value of largest size. A coupling is the size of eQVzz/h, for the isotope's tabulated quadrupole moment Q (Stone, IAEA, INDC(NDS)-0833, 2021).", "The gradients are those of the magnetic state, whose order, uneven filling of the orbitals or slight distortion can give a site a gradient or an asymmetry that the structure's symmetry forbids. Where it makes a site's atoms differ, the largest is given. An NQR line leaves out the hyperfine field of that order, which would split it.", "The remaining notes are on the crystal's structure and ground state.", "In our tests on five chlorides and bromides, the gap in r²SCAN with a U was up to 1.5 eV too narrow.", "r²SCAN+U+rVV10 can choose the wrong magnetic order, or give one to a crystal that really has none."], "caution": "Some of these results are doubtful; see the notes after them.", "values": {"sites": {"Ag": {"Vzz_1e21_V_per_m2": 2.17, "asymmetry": 0.0}, "Ca": {"Vzz_1e21_V_per_m2": -0.3, "asymmetry": 0.0, "isotope": "43Ca", "quadrupole_coupling_size_MHz": 0.299, "highest_NQR_line_MHz": 0.064}, "Mn": {"Vzz_1e21_V_per_m2": -0.31, "asymmetry": 0.0, "isotope": "55Mn", "quadrupole_coupling_size_MHz": 2.48, "highest_NQR_line_MHz": 0.744}, "Br": {"Vzz_1e21_V_per_m2": 7.91, "asymmetry": 0.98, "isotope": "79Br", "quadrupole_coupling_size_MHz": 59.0, "highest_NQR_line_MHz": 33.9}}}, "structure": {"cell": {"a": 6.983, "c": 19.555}, "sites": [["Ag", "6c", 0, 0, 0.1811], ["Ca", "3a", 0, 0, 0], ["Mn", "3b", 0, 0, 0.5], ["Br", "18f", 0.0129, 0.3593, 0.247]], "relaxed_in": "r²SCAN+U+rVV10 (U = 1.7 eV on Mn)", "starting_structure": "a calculated one from the Alexandria database"}, "ground_state": {"method": "r²SCAN+U+rVV10", "program": "dft", "energy_above_hull_meV_per_atom": 33, "magnetic_order": "antiferromagnetic", "kind_of_order_is_decided_in_this_method": false}, "notes_on_the_results": {"notes": ["By Löwdin's projections, Br's p orbital along the axis of Vzz holds 1.81 electrons, and the two across it 1.87 each on average. These counts move charge from anions to cations, so they compare only between sites with like neighbours, and to about 0.03 electron. In our tests an imbalance of under 0.2 electron followed the gradient poorly.", "Where the asymmetry is near 1, Vzz's sign and axis say little.", "The remaining notes are on the crystal's structure and ground state.", "The magnetic order is undecided, since the lowest states are too close to rank with confidence.", "The gap depends on the order: in r²SCAN+U+rVV10 and on the same k-points, another state, with a net moment of 5.0 μB per formula unit, has a gap that is 0.12 eV narrower."]}, "run_times": {"this_property": ["r²SCAN+U+rVV10 single point with electric field gradients (20 atoms, 100 k-points, spin-polarised): 50 s on 16 vCPUs (Intel Xeon).", "r²SCAN+U+rVV10 single point (20 atoms, 100 k-points, spin-polarised): 1.9 min on 16 vCPUs (Intel Xeon).", "Together these used 43 vCPU-minutes."]}}